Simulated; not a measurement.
{"formula": "FeNi12Sn3", "space_group": "P4/mmm", "property": "Bader charges", "method": {"name": "r²SCAN, with Bader's analysis of the density", "program": "our DFT code", "known_error": "In our tests on over 100 crystals, our DFT code's and VASP's mean charges of an element differed by 0.01 e in the median, and by about 0.3 e at most, in perchlorates, where our DFT code's match a calculation with all the electrons."}, "notes": ["Sites are numbered by element in the order of the structure's list, and are given only where an element's atoms differ by 0.05 e or more.", "A Bader charge is not an oxidation state: in a salt it's usually smaller, and in an alloy it also counts how the atoms share the space.", "Our own script averages the atoms' charges, and gives any maximum of the density on a bond between two like atoms of a non-metal or metalloid to those atoms.", "Electrons between the atoms, as in an electride, count as an atom's unless the density has a maximum there.", "The values leave out spin–orbit coupling.", "The remaining notes are on the crystal's structure and ground state.", "r²SCAN puts the magnetic metals Cr, Fe and Co too low in energy beside many of their compounds, so one that has been made can seem unstable, most of all where that element is among its competing phases.", "r²SCAN can give a metal moments that are too large, or that the real one lacks, and can choose the wrong order."], "caution": "The crystal's structure or ground state is in some doubt; see the notes after the results.", "structure": {"cell": {"a": 3.659, "c": 14.51}, "sites": [["Fe", "1a", 0, 0, 0], ["Ni", "1c", 0.5, 0.5, 0], ["Ni", "1d", 0.5, 0.5, 0.5], ["Ni", "2h", 0.5, 0.5, 0.2442], ["Ni", "4i", 0, 0.5, 0.1133], ["Ni", "4i", 0, 0.5, 0.3717], ["Sn", "1b", 0, 0, 0.5], ["Sn", "2g", 0, 0, 0.2435]], "relaxed_in": "r²SCAN", "starting_structure": "a calculated one from the Alexandria database"}, "values": {"mean_charges_e": {"Fe": 0.54, "Ni": -0.19, "Sn": 0.57}, "charges_of_unlike_sites_e": {"Ni1": -0.12, "Ni2": -0.2, "Ni3": -0.21, "Ni4": -0.18, "Ni5": -0.19}, "mean_basin_volumes_Å3": {"Fe": 10.2, "Ni": 11.6, "Sn": 14.7}}, "ground_state": {"method": "r²SCAN", "program": "our DFT code", "energy_above_hull_meV_per_atom": 17, "magnetic_order": "ferromagnetic", "kind_of_order_is_decided_in_this_method": false}, "notes_on_the_results": {"notes": ["The remaining notes are on the crystal's structure and ground state.", "The magnetic order is undecided, since the lowest states are too close to rank with confidence."]}, "run_times": {"this_property": ["Our DFT code, r²SCAN single point with Bader charges (16 atoms, 1,296 k-points, spin-polarised): 3.0 min on 16 vCPUs (Intel Xeon)."]}}